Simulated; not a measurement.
{"formula": "Y6Pd2Zn", "space_group": "Immm", "property": "orbital make-up of the electronic states", "method": {"name": "r²SCAN, with Löwdin's projections of the states", "program": "our DFT code", "known_error": "In our tests on 61 crystals, our DFT code and VASP agreed within 0.05 eV on a centre and 1 point on a share nine times in ten, but another choice of orbitals often changes a share by 10 to 60% of itself, and typically moves a centre by 0.1 eV, or by 0.3 for an early metal's d and 0.7 for a metal's p."}, "notes": ["Our DFT code projects the states on free atoms' orbitals, made orthogonal by Löwdin's method, and our own script averages over energy, so counts and shares are approximate.", "A shell's centre is the mean energy of the middle 80% of its filled states, over all its element's atoms, and its marks are the means around their 10% and 90% points. Its count includes its share of the bonds, so a formally empty shell has one too.", "In our tests against measurement (in arXiv:1505.05245 and arXiv:2007.11150), r²SCAN put the d states of Zn and Cd 1.6 to 3.2 eV too high.", "Energies are from the Fermi level, and states are counted down to −12 eV, or −17 for Y 4d and Zn 3d. A shell may have gaps between its marks, so its centre is a mean and needn't be a level. Weight in a distant band can pull a mark far out, and the centre too.", "Densities of states are of both spins, and are converged to about 5%, except beside narrow peaks and in dips. Those at the Fermi level are averaged over about 0.1 eV, so beside a steep edge they take in its tail.", "The rest of the states lies in shells that aren't named, such as most elements' outer s, or in no orbital, as between the atoms. Most metals' empty p shells aren't projected on, so their neighbours' counts and shares take in part of that weight.", "The d shell of Y is wide enough to take in part of the neighbours' states, so its weight in the filled states and at the Fermi level can be too high."], "values": {"filled_shells": {"Y 4d": {"electrons_per_atom": 2.1, "centre_eV": -1.44, "lower_mark_eV": -4.0, "upper_mark_eV": -0.2}, "Pd 4d": {"electrons_per_atom": 9.3, "centre_eV": -3.72, "lower_mark_eV": -4.3, "upper_mark_eV": -2.9}, "Zn 3d": {"electrons_per_atom": 9.9, "centre_eV": -6.9, "lower_mark_eV": -7.2, "upper_mark_eV": -6.6}}, "states_at_the_fermi_level_per_eV_per_atom": 0.98, "mean_states_per_eV_per_atom_in_ranges_from_the_fermi_level": {"−1.5 to 0 eV": 0.76, "−0.3 to 0 eV": 0.88, "0 to 0.3 eV": 0.75, "0 to 1.5 eV": 1.16}, "shares_at_the_fermi_level_percent": {"Y 4d": 74, "Pd 4d": 3, "the rest": 23}, "states_at_the_fermi_level_per_eV_per_atom_of_its_element": {"Y 4d": 1.09, "Pd 4d": 0.12, "Zn 3d": 0.014}}, "structure": {"cell": {"a": 9.446, "b": 9.756, "c": 10.209}, "sites": [["Y", "8l", 0, 0.3101, 0.2391], ["Y", "8m", 0.2005, 0, 0.1699], ["Y", "8n", 0.2825, 0.3225, 0], ["Pd", "4g", 0, 0.1582, 0], ["Pd", "4i", 0, 0, 0.367], ["Zn", "2b", 0, 0.5, 0.5], ["Zn", "2d", 0.5, 0, 0.5]], "relaxed_in": "r²SCAN", "starting_structure": "a calculated one from the Alexandria database"}, "ground_state": {"method": "r²SCAN", "program": "our DFT code", "energy_above_hull_meV_per_atom": 17, "magnetic_order": "none"}, "notes_on_the_results": {"notes": ["Within 1.5 eV of the Fermi level the density of states, per eV and atom and averaged over about 0.1 eV, is highest (1.61) at +1.00 eV. Within 1.5 eV of the Fermi level it is lowest (0.48) at −1.35 eV."]}, "run_times": {"this_property": ["Our DFT code, r²SCAN single point with density of states (18 atoms, 6×6×6 k-mesh, 10×10×10 k-mesh for the density of states): 91 s on 16 vCPUs (AMD EPYC)."]}}